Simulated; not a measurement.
{"formula": "Sr4F9", "space_group": "I4/mmm", "property": "magnetic ground state among collinear orders", "method": {"name": "r²SCAN", "program": "dft", "known_error": "On insulators without a U in our tests, it told rightly whether a magnet has a net moment or is an antiferromagnet in 124 of 135, missed measured ordered moments by 0.4 μB on average, and gave an order to 9 of 22 that really have none. Its competing phases and elements may have used one too. Put on one zero, their energies agreed within 0.13 meV per atom in nine of ten, but about one magnetic run in fifty ended in another state."}, "notes": ["The moments are spins alone, and a site's is that within a sphere whose radius is about 0.4 of its atom's shortest bond.", "A label such as F1 counts that element's sites, in the structure's order.", "Where the moments lie on non-metals, the gap in r²SCAN can be far narrower than a hybrid functional's."], "caution": "Some of these results are doubtful; see the notes after them.", "structure": {"cell": {"a": 5.844, "c": 11.56}, "sites": [["Sr", "4c", 0, 0.5, 0], ["Sr", "4e", 0, 0, 0.2415], ["F", "2a", 0, 0, 0], ["F", "16m", 0.2417, 0.2417, 0.3731]], "relaxed_in": "r²SCAN", "starting_structure": "a calculated one, made by putting other elements into a structure from the Materials Project or the Crystallography Open Database and relaxing it with the learned potential PET-OMat"}, "values": {"magnetic_order": "ferromagnetic", "kind_of_order_is_decided_in_this_method": false, "net_moment_μB_per_formula_unit": 1.0, "magnetisation_T": 0.059, "site_moments_μB": {"F1": 0.58, "F2": [0.1, 0.01]}, "list_of_orders_from_another_structure_or_filling": [{"order": "spins opposed in half of the F1–F1 pairs at 5.84 Å and half at 7.10 Å", "energy_meV_per_magnetic_atom": -47}, {"order": "spins opposed in all of the F1–F1 pairs at 5.84 Å and half at 7.10 Å", "energy_meV_per_magnetic_atom": -7.1}, {"order": "parallel spins (0.4 μB on F)", "energy_meV_per_magnetic_atom": 0}, {"order": "spins opposed in none of the F1–F1 pairs at 5.84 Å and all at 7.10 Å (0.4 μB on F)", "energy_meV_per_magnetic_atom": 23}]}, "ground_state": {"method": "r²SCAN", "program": "dft", "energy_above_hull_meV_per_atom": 40}, "notes_on_the_results": {"notes": ["Opposed spins lay about as low or lower in the rougher runs, and that order may not have been relaxed in the structure by which parallel spins then gained, so the kind of order isn't decided.", "By their coarse meshes of k-points, the list's energies can be several meV off.", "This is the lowest state found from five collinear starts. The list's distances and energies, per magnetic atom, are from rougher runs with fewer k-points, on the structure to which parallel spins first relaxed. With the two compared states relaxed and with the full k-points, the best other state lies 1.9 meV per magnetic atom higher. The list leaves out the state without moments, which lies at +147. The atoms that count as magnetic here are 1/9 of the F.", "Parallel spins gain 104 meV per magnetic atom by a distortion that changes the crystal's symmetry, to which an opposed order led, and the comparison allows for that.", "A distortion to a lower symmetry strains the crystal by up to 1.7% and shifts atoms by up to 0.06 Å, which is averaged out in the structure that is given. Before that averaging, F1 has 8 F (4 at 2.50 and 4 at 2.68 Å).", "The list is from before parallel spins gained 104 meV per magnetic atom, so its differences hold much of that gain, and aren't couplings of the spins."]}}